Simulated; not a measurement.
{"formula": "LaPdAu2", "space_group": "Pmmn", "property": "orbital make-up of the electronic states", "method": {"name": "r²SCAN, with Löwdin's projections of the states", "program": "our DFT code", "known_error": "In our tests on 61 crystals, our DFT code and VASP agreed within 0.05 eV on a centre and 1 point on a share nine times in ten, but another choice of orbitals often changes a share by 10 to 60% of itself, and typically moves a centre by 0.1 eV, or by 0.3 for an early metal's d and 0.7 for a metal's p."}, "notes": ["Our DFT code projects the states on free atoms' orbitals, made orthogonal by Löwdin's method, and our own script averages over energy, so counts and shares are approximate.", "A shell's centre is the mean energy of the middle 80% of its filled states, over all its element's atoms, and its marks are the means around their 10% and 90% points. Its count includes its share of the bonds, so a formally empty shell has one too.", "Energies are from the Fermi level, and states are counted down to −12 eV, or −17 for La 5d. A shell may have gaps between its marks, so its centre is a mean and needn't be a level. Weight in a distant band can pull a mark far out, and the centre too.", "Densities of states are of both spins, and are converged to about 5%, except beside narrow peaks and in dips. Those at the Fermi level are averaged over about 0.1 eV, so beside a steep edge they take in its tail.", "The rest of the states lies in shells that aren't named, such as most elements' outer s, or in no orbital, as between the atoms. Most metals' empty p shells aren't projected on, so their neighbours' counts and shares take in part of that weight.", "The d shell of La is wide enough to take in part of the neighbours' states, so its weight in the filled states and at the Fermi level can be too high.", "The f shell of La is empty in the free atom, so its count is mixed in from other states, and its weight in the filled states and at the Fermi level depends much on the projection.", "These states are calculated without spin–orbit coupling, which would split Au 5d."], "caution": "The crystal's structure or ground state is in some doubt; see the notes after the results.", "structure": {"origin_choice": 2, "cell": {"a": 5.229, "b": 5.663, "c": 5.642}, "sites": [["La", "2a", 0.25, 0.25, 0.1522], ["Pd", "2b", 0.25, 0.75, 0.2082], ["Au", "4e", 0.25, 0.5006, 0.6625]], "relaxed_in": "r²SCAN", "starting_structure": "a calculated one from the Alexandria database"}, "values": {"filled_shells": {"La 5d": {"electrons_per_atom": 2.3, "centre_eV": -3.0, "lower_mark_eV": -5.7, "upper_mark_eV": -0.3}, "La 4f": {"electrons_per_atom": 0.2, "centre_eV": -2.93, "lower_mark_eV": -5.2, "upper_mark_eV": -0.5}, "Pd 4d": {"electrons_per_atom": 9.3, "centre_eV": -2.76, "lower_mark_eV": -4.6, "upper_mark_eV": -1.9}, "Au 5d": {"electrons_per_atom": 9.6, "centre_eV": -4.59, "lower_mark_eV": -5.7, "upper_mark_eV": -3.0}}, "states_at_the_fermi_level_per_eV_per_atom": 0.34, "mean_states_per_eV_per_atom_in_ranges_from_the_fermi_level": {"−1.5 to 0 eV": 0.38, "−0.3 to 0 eV": 0.4, "0 to 0.3 eV": 0.32, "0 to 1.5 eV": 0.39}, "shares_at_the_fermi_level_percent": {"La 5d": 46, "Pd 4d": 8, "Au 5d": 8, "La 4f": 4, "the rest": 35}, "states_at_the_fermi_level_per_eV_per_atom_of_its_element": {"La 5d": 0.64, "La 4f": 0.048, "Pd 4d": 0.11, "Au 5d": 0.052}}, "ground_state": {"method": "r²SCAN", "program": "our DFT code", "energy_above_hull_meV_per_atom": 69, "magnetic_order": "none"}, "notes_on_the_results": {"notes": ["Within 1.5 eV of the Fermi level the density of states, per eV and atom and averaged over about 0.1 eV, is highest (0.64) at +1.30 eV. Within 1.5 eV of the Fermi level it is lowest (0.26) at +0.50 eV.", "The remaining notes are on the crystal's structure and ground state.", "The crystal lies 69 meV per atom above another structure of this formula, one from Alexandria in space group Cmcm."]}, "run_times": {"this_property": ["Our DFT code, r²SCAN single point with density of states (8 atoms, 7×7×7 k-mesh, 1,872-point k-mesh for the density of states): 40 s on 16 vCPUs (Intel Xeon)."]}}